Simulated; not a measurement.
{"film": "amorphous HfSiO₄", "guest": "Cs", "method": "Plane-wave PAW DFT in our DFT code, at Γ, in fixed periodic cells with one added atom of the guest. Many starts were proposed by a learned potential, and r²SCAN found every structure here, with a cutoff of 330 eV, coarse grids and a held total spin. Energies are single points at those structures, with a free spin and the program's search for lower electronic states, in r²SCAN, r²SCAN+rVV10 and PBEsol at 570 eV, and in HSE06 and DD-PBE0 at 510 eV. (The cutoffs are smooth, and the program's warnings quote their upper ends, 10% higher.) Another method may prefer another site, spin or path than r²SCAN's. DD-PBE0 is PBE0 with 1/ε∞ of exact exchange, here 0.33. A full shell with a wide gap was tested for a magnetic state only in r²SCAN. There is no spin–orbit coupling, and no thermal or zero-point term. A cell's highest filled and lowest empty Kohn–Sham levels are given where they lie at the guest, shifted for its images, which can put them outside the gap.", "cells": "The film is modelled by 6 periodic cells, with no surface, which were chosen from 8 for a low energy, a wide gap and few dangling bonds. First the learned potential PET-MAD-S 1.6 quenched them from the melt at a median rate of about 70 K/ps, with springs to keep hot anions from pairing. r²SCAN, in an earlier build of our DFT code, then aged each by keeping whichever of over 100 local disturbances lowered it, and r²SCAN+rVV10 relaxed it to zero stress. This record uses 3 of them.", "check_against_measurements": "We found no measured energy of solution or charge level to check these against. Ten ions' bonds in silica, two silicate glasses and As₂Se₃ were a mean of 3.7% from those in X-ray absorption, and mostly too long, which missed our mark of 3%. The measured ions have compensating charges nearby, which these lack, and six are in a glass of another composition.", "known_errors": "Cells scatter by a median 0.14 eV, and in 10 trials another seed's first search moved the stablest energy by a mean of 0.15 eV (each about 6% of a typical one), and at worst by 0.65 eV. In cells four times as large, 9 energies at charge +1 moved by a mean of 0.02 eV (about 1%), 16 at +2 by 0.10 eV (2%), and 10 at higher charges by 0.25 eV (5%), and at worst by 0.53 eV. About a tenth of charged sites have a potential that is centred away from the guest, and can be further off. VASP's r²SCAN, at the same structures, differed from 21 energies of solution by a mean of 0.04 eV (1.5%). A search twice as hard found a site over 0.1 eV lower for 16 of 81 charges, and ended that much higher for 3. Real films have rarer and deeper sites, and other defects, than a few small cells do, and their density may differ.", "film_alone": {"atoms_in_a_cell": {"Hf": 18, "O": 72, "Si": 18}, "density_g_per_cm3": 5.52, "r²SCAN_permittivity_at_Γ_as_a_median_of_three_cells": {"static": 8.7, "optical": 3.03}, "gap_at_Γ_eV": {"r²SCAN": 4.81, "r²SCAN+rVV10": 4.77, "PBEsol": 4.25, "HSE06": 5.96, "DD-PBE0": 7.52}}, "definitions": "An energy of solution is that of moving one atom from its own crystal (bcc Cs, relaxed in each semilocal method on a dense mesh), or from the vacuum, to the lowest site found in a cell. Any electrons go to or from the middle of that method's gap. A real contact sets another Fermi level, and each eV higher adds the charge × 1 eV, so a negative energy needn't mean that the metal dissolves. A charge is the whole cell's, and needn't be the guest's oxidation state. Its images are corrected by Kumagai and Oba's scheme. Charges from 0 to +1 were tried. A learned potential relaxed over 100 starts in a cell, in its voids and its bonds, and at each charge r²SCAN relaxed the lowest few and some others. The guest replaces no atom, so a slow reaction with the film could end lower. A charge has values only if r²SCAN leaves no loose electron, hole or spin in the film in at least half of the cells, though the film's own bonds may take up or give a pair of electrons. A level under 0 or over the gap lies in a band. Two of the film's atoms count as bonded up to 0.33 Å over their covalent radii's sum, unless both are Si, Ge, B or P and they share two or more N, O or C neighbours. A bond is listed as broken or made only if their distance also changes by over 0.5 Å, and a metal's contacts with metals, Si or Ge aren't listed.", "stablest_charge_at_mid-gap": {"r²SCAN": "+1", "r²SCAN+rVV10": "+1", "PBEsol": "+1", "HSE06": "+1", "DD-PBE0": "+1"}, "its_mean_energy_of_solution_eV": {"from_its_crystal": {"r²SCAN": -2.95, "r²SCAN+rVV10": -3.33, "PBEsol": -2.66}, "from_the_free_atom": {"r²SCAN": -3.63, "r²SCAN+rVV10": -4.1, "PBEsol": -3.43, "HSE06": -3.43, "DD-PBE0": -3.62}}, "references'_moments_μB": {"the_free_atom": 1.0}, "methods_agree_on": {"the_sign_from_its_crystal": true, "the_sign_from_the_free_atom": true}, "by_charge": {"+1": {"mean_from_its_crystal_eV": {"r²SCAN": -2.95, "r²SCAN+rVV10": -3.33, "PBEsol": -2.66}, "mean_from_the_free_atom_eV": {"r²SCAN": -3.63, "r²SCAN+rVV10": -4.1, "PBEsol": -3.43, "HSE06": -3.43, "DD-PBE0": -3.62}, "r²SCAN_lowest_sites": {"cell 1": {"from_its_crystal_eV": -3.2, "charge_correction_in_that_eV": 0.34, "film's_bonds_changed": {"broken": {"Hf–O": 3, "Si–O": 1}, "made": {"Hf–O": 3}}, "neighbours_Å": "O 2.85, O 2.91, O 3.01, O 3.12, O 3.15, O 3.31, O 3.35, O 3.51, O 3.69", "guest's_Bader_charge_e": 0.92, "cell's_moment_μB": 0, "atoms_within_3.6_Å_of_the_guest_xyz": "O 0.52 1.98 1.98; O -0.14 -0.96 -2.74; O 1.80 -1.98 -1.37; O -1.64 -1.64 2.08; O -1.51 1.30 -2.45; O 2.95 0.04 1.49; O 1.05 -0.81 3.08; Si -0.78 2.93 1.67; O 3.16 1.35 -0.71; O -2.08 2.07 2.00"}, "cell 2": {"from_its_crystal_eV": -2.65, "charge_correction_in_that_eV": 0.27, "film's_bonds_changed": {"broken": {"Hf–O": 1}, "made": {"Hf–O": 1}}, "neighbours_Å": "O 2.82, O 2.92, O 2.94, O 3.06, O 3.11, O 3.14, O 3.24, O 3.41, O 3.54, O 3.68", "guest's_Bader_charge_e": 0.9, "cell's_moment_μB": 0, "atoms_within_3.6_Å_of_the_guest_xyz": "O -1.81 0.39 -2.12; O -0.60 0.12 2.85; O 2.20 1.60 -1.10; O 1.30 -2.76 -0.21; O 2.98 -0.77 -0.46; O -1.51 2.25 1.58; O 1.66 -0.44 -2.75; Si 2.75 0.19 -1.76; O -2.58 -2.14 -0.62; Hf -2.68 0.72 2.15; O -2.48 -1.37 2.09; O -3.49 0.47 0.37"}, "cell 3": {"from_its_crystal_eV": -3.0, "charge_correction_in_that_eV": 0.29, "film's_bonds_changed": "none", "neighbours_Å": "O 3.05, O 3.05, O 3.08, O 3.17, O 3.25, O 3.33, O 3.39, O 3.43, O 3.59", "guest's_Bader_charge_e": 0.9, "cell's_moment_μB": 0, "atoms_within_3.6_Å_of_the_guest_xyz": "O 0.37 0.20 -3.02; O -1.63 1.55 2.07; O 2.84 1.03 0.60; O -1.03 -1.19 2.75; O -0.11 -3.05 -1.12; O -2.51 -2.07 0.73; O 0.32 3.19 1.09; O 0.50 2.65 -2.12; Si -1.25 2.92 1.34; O 1.64 1.64 2.75"}}}}, "charges_with_no_value": {"0": "In r²SCAN an electron lies in the film, away from the guest, in most or all of the cells."}, "run_times": ["the guest's starting places, by geometry alone, 3 runs: 6 to 9 s each on 4 vCPUs (AMD EPYC 9755).", "relaxations with a learned potential, and not DFT, 12 runs (109 atoms): 7 to 31 s each on one shared H100.", "relaxations at each charge, in r²SCAN at the searches' cutoff, in our DFT code, 3 runs (109 atoms): 41 to 51 s each on one H100.", "single points in r²SCAN, then r²SCAN+rVV10, then PBEsol, with the search for lower states, in our DFT code, 6 runs (108 to 109 atoms): 161 to 284 s each on 8 vCPUs (AMD EPYC, AMD EPYC 9755).", "single points in HSE06, then DD-PBE0, with the search for lower states, in our DFT code, 3 runs (108 atoms): 18 to 23 s each on one H200.", "single points in HSE06, then DD-PBE0, with the search for lower states, in our DFT code, 3 runs (109 atoms): 17 to 21 s each on one H100.", "relaxations of the film with the guest taken out, in r²SCAN at the searches' cutoff, in our DFT code, 3 runs (108 atoms): 64 to 108 s each on 4 vCPUs (AMD EPYC 9755).", "the free atom in r²SCAN, in our DFT code (1 atoms): 30 s on 8 vCPUs (AMD EPYC).", "the free atom in r²SCAN+rVV10, in our DFT code (1 atoms): 37 s on 8 vCPUs (AMD EPYC).", "the free atom in PBEsol, in our DFT code (1 atoms): 22 s on 8 vCPUs (AMD EPYC).", "the free atom in HSE06, in our DFT code (1 atoms): 32 s on 8 vCPUs (AMD EPYC).", "the free atom in DD-PBE0, in our DFT code (1 atoms): 55 s on 8 vCPUs (AMD EPYC 9755).", "the guest's own crystal, relaxed in r²SCAN, in our DFT code (1 atoms): 26 s on 8 vCPUs (AMD EPYC).", "the guest's own crystal, relaxed in r²SCAN+rVV10, in our DFT code (1 atoms): 19 s on 8 vCPUs (AMD EPYC).", "the guest's own crystal, relaxed in PBEsol, in our DFT code (1 atoms): 12 s on 8 vCPUs (AMD EPYC)."]}